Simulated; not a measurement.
{"material": "amorphous Ge₂₆P₁₄Si₇Te₅₃", "family": "selector and phase-change alloys", "design": {"base": "Te", "second": "Ge", "second_percent": 26, "third": "Si", "third_percent": 7, "fourth": "P", "fourth_percent": 14}, "nominal_atomic_percent": {"Ge": 26.0, "P": 14.0, "Si": 7.0, "Te": 53.0}, "method": "One cell of this glass, which learned potentials quenched from the melt and DFT then relaxed. One cell's values scatter about the glass's. The melts were cooled under a load, which was chosen to bring six trial glasses near their measured densities. So fast a quench leaves more disorder than a real glass has, and the composition may really crystallise or unmix. VASP then calculated the cells in r²SCAN+rVV10 at one k-point, without spin. A cell counts as relaxed if no force is over 0.15 eV/Å. A learned potential proposes how the ions follow a strain or a field, and directions in which it slides are pinned. That can leave one cell's modulus a fifth too high. The moduli are Voigt's averages, an upper bound. Neighbours are counted within 0.4 Å of the sum of their covalent radii but not across four-membered rings, and their means are over the atoms. The mean bond length averages each kind of bond's median. The formation energy is from the elements' crystals and molecules, whose runs had their own cutoff and k-meshes, with no correction. The electrons' responses are plain r²SCAN's. The spectrum is of independent electrons on a finer mesh, with the empty bands raised by HSE06's shift. Tauc's line is fitted where α is 100,000 to 400,000 per cm. The index is at 1550 nm, from that spectrum alone. The index leaves out the defects' absorption, below the Tauc gap or under 0.25 eV in r²SCAN. A nearly gapless cell's index can be a fifth from the others'.", "check_against_measurements": {"summary": "Against measurements on chalcogenide films and glasses, this method's mean error, and its root-mean-square error in a change, were: density 3% low and 4% (32 cases, and 1 with no value); Young's modulus 14% low and 20% (32 cases); index 7% high and 11% (18 cases); dielectric constant κ 4% high and 24% (8 cases, and 2 with no value); Tauc gap 22% low and 29% (27 cases). Over amorphous materials of all sorts, they were 1% high and 2% for 50 bond lengths, and 1% high and 13% for 53 coordination numbers. Between like materials the Tauc gap did no better than predicting no change. There were too few cases to judge dielectric constant κ. No formation energy or thermal conductivity was compared.", "properties": {"density": {"bar": "met", "least_change_taken_as_resolved": "10%"}, "Young's modulus": {"bar": "missed, with an error in a change of 20%, against a bar of 13% and 44% for predicting no change", "least_change_taken_as_resolved": "22%"}, "refractive index": {"bar": "missed, with an error in a change of 11%, against a bar of 3.5% and 22% for predicting no change", "least_change_taken_as_resolved": "13%"}, "mean bond length": {"bar": "missed, with an error in a change of 2.7% among films, against a bar of 2% and 22% for predicting no change", "least_change_taken_as_resolved": "4%"}, "mean coordination number": {"bar": "missed, with an error in a change of 13% (15% among films), against a bar of 10% and 69% for predicting no change", "least_change_taken_as_resolved": "17%"}}, "failed": {"Tauc gap, between like materials": "an error in a change of 29%, against a bar of 9% and 24% for predicting no change"}}, "atoms_in_the_cell": {"Ge": 26, "P": 14, "Si": 7, "Te": 53}, "density_g_per_cm3": 4.787, "youngs_modulus_gpa": 19.796, "mean_coordination": 2.92, "mean_bond_length_angstrom": 2.586, "formation_energy_ev_per_atom": 0.05, "bulk_modulus_gpa": 18.0, "shear_modulus_gpa": 7.517, "failures": [], "structure_from_the_learned_potential": {"cubic_cell_side_angstrom": 14.549, "positions_angstrom": {"Ge": [[4.954, 13.212, 12.419], [13.965, 8.596, 3.679], [9.576, 9.548, 2.607], [0.767, 4.557, 11.867], [6.9, 5.763, 10.072], [6.962, 12.102, 8.764], [12.164, 13.455, 11.793], [9.086, 5.72, 9.038], [10.356, 11.12, 5.733], [11.884, 11.585, 0.307], [5.707, 0.531, 5.987], [10.982, 13.79, 7.824], [0.806, 9.553, 9.1], [9.353, 14.315, 14.052], [0.02, 13.404, 8.447], [12.664, 7.718, 1.674], [3.606, 11.432, 8.732], [4.04, 4.909, 12.994], [3.963, 4.752, 10.481], [12.114, 1.688, 5.367], [6.543, 2.032, 14.46], [0.452, 9.858, 13.842], [3.699, 13.922, 9.041], [10.914, 5.82, 12.869], [11.673, 6.642, 6.513], [1.512, 6.453, 0.454]], "P": [[5.665, 7.187, 1.319], [14.088, 6.266, 4.623], [14.284, 11.992, 0.371], [12.669, 0.01, 2.496], [11.614, 14.019, 0.636], [2.845, 5.911, 2.681], [0.23, 13.854, 13.817], [9.946, 3.592, 9.46], [12.813, 0.327, 13.583], [4.3, 7.578, 3.006], [1.118, 0.389, 1.066], [6.108, 4.261, 13.866], [13.894, 1.67, 1.58], [4.009, 4.043, 2.632]], "Si": [[5.775, 4.928, 1.443], [0.049, 13.283, 2.189], [13.433, 4.542, 3.363], [1.733, 6.084, 4.664], [12.169, 4.096, 9.41], [4.737, 4.355, 4.785], [5.735, 13.206, 1.523]], "Te": [[12.417, 8.914, 13.877], [4.724, 6.792, 9.086], [8.308, 9.973, 0.356], [1.38, 8.921, 1.714], [11.974, 0.577, 9.835], [12.841, 10.277, 9.455], [5.404, 12.11, 3.753], [4.96, 1.036, 1.704], [12.281, 9.292, 6.498], [13.422, 3.097, 7.48], [9.439, 3.646, 11.938], [14.188, 11.859, 11.484], [2.602, 4.224, 6.111], [0.951, 7.111, 12.04], [8.266, 12.784, 1.435], [6.211, 11.275, 11.197], [1.042, 12.116, 4.093], [1.27, 7.243, 7.995], [6.196, 0.17, 8.639], [5.925, 6.607, 4.723], [6.943, 0.361, 12.498], [8.945, 6.864, 6.798], [11.683, 11.048, 2.955], [12.578, 6.603, 9.189], [8.925, 2.468, 0.876], [6.442, 3.072, 6.109], [2.969, 14.549, 11.417], [8.735, 6.985, 14.341], [1.458, 11.311, 7.27], [3.404, 13.839, 5.093], [6.108, 3.32, 10.435], [0.469, 2.562, 3.664], [7.297, 7.619, 11.917], [4.239, 11.89, 14.546], [2.016, 0.649, 7.5], [10.189, 7.453, 10.706], [2.083, 3.482, 13.902], [5.528, 10.517, 7.249], [9.592, 11.626, 8.527], [12.976, 13.18, 6.254], [13.369, 5.259, 0.91], [7.797, 4.278, 2.738], [1.811, 3.608, 9.715], [12.93, 3.532, 11.801], [10.249, 7.046, 2.517], [11.132, 3.778, 3.907], [10.071, 12.128, 12.486], [7.753, 13.747, 5.029], [2.794, 10.069, 10.781], [2.401, 8.311, 5.655], [4.02, 7.406, 13.908], [8.213, 9.736, 4.769], [9.538, 1.031, 6.57]]}}, "structure_relaxed_by_dft": {"cubic_cell_side_angstrom": 14.766, "positions_angstrom": {"Ge": [[4.718, 13.512, 12.868], [14.285, 8.572, 3.737], [9.773, 9.851, 2.686], [0.774, 4.612, 12.043], [7.037, 6.001, 10.358], [7.276, 12.553, 9.395], [12.131, 13.476, 11.776], [9.246, 5.94, 9.307], [10.783, 11.04, 5.831], [12.488, 11.574, 0.574], [5.827, 0.572, 6.196], [11.277, 13.981, 7.795], [0.868, 9.647, 9.083], [9.33, 14.5, 14.076], [14.763, 13.257, 8.373], [12.849, 7.755, 1.741], [3.677, 11.672, 8.908], [4.124, 4.893, 13.213], [4.111, 4.831, 10.682], [12.232, 1.91, 5.588], [6.553, 2.064, 0.069], [0.488, 9.772, 13.953], [3.59, 14.151, 9.26], [11.119, 6.218, 13.079], [11.984, 6.524, 6.851], [1.59, 6.495, 0.487]], "P": [[5.735, 7.26, 1.327], [14.328, 6.202, 4.53], [14.757, 12.115, 0.263], [12.875, 14.615, 2.215], [11.752, 13.865, 0.402], [2.976, 5.977, 2.708], [0.164, 13.922, 13.778], [10.138, 3.844, 9.871], [12.902, 0.026, 13.598], [4.429, 7.61, 3.072], [1.058, 0.408, 0.711], [6.183, 4.274, 14.144], [14.0, 1.571, 1.272], [4.103, 4.121, 2.646]], "Si": [[5.864, 4.999, 1.465], [0.19, 13.528, 2.012], [13.543, 4.547, 3.247], [1.745, 6.007, 4.625], [12.367, 4.268, 9.773], [4.823, 4.358, 4.805], [5.799, 13.452, 1.73]], "Te": [[12.569, 9.142, 14.158], [4.82, 6.918, 9.308], [8.475, 10.263, 0.425], [1.421, 9.018, 1.635], [12.404, 0.433, 9.838], [13.07, 10.4, 9.147], [5.563, 12.396, 3.994], [5.077, 1.094, 1.977], [12.715, 9.174, 6.384], [13.483, 3.273, 7.744], [9.631, 4.036, 12.302], [13.915, 11.618, 11.673], [2.617, 4.121, 6.033], [0.947, 7.214, 12.332], [8.329, 13.035, 1.402], [5.753, 11.563, 11.567], [1.188, 12.471, 3.964], [1.315, 7.265, 8.025], [6.018, 0.287, 8.877], [5.997, 6.633, 4.823], [6.792, 0.391, 12.85], [9.268, 7.024, 7.018], [11.943, 11.373, 3.131], [12.795, 6.784, 9.607], [8.995, 2.449, 0.949], [6.477, 3.134, 6.251], [2.888, 0.147, 11.63], [8.933, 7.179, 14.553], [1.691, 11.324, 7.193], [3.548, 14.186, 5.27], [6.34, 3.51, 10.593], [0.309, 2.494, 3.371], [7.441, 7.923, 12.127], [4.049, 12.303, 0.329], [1.889, 0.557, 7.662], [10.332, 7.77, 10.925], [2.086, 3.507, 14.055], [5.854, 10.931, 7.741], [9.936, 11.768, 8.295], [13.229, 13.428, 6.125], [13.329, 5.291, 0.814], [7.906, 4.356, 2.768], [1.923, 3.739, 9.882], [13.28, 3.365, 12.0], [10.353, 7.296, 2.53], [11.243, 3.958, 4.092], [9.781, 12.545, 12.285], [7.905, 14.081, 5.183], [2.781, 10.264, 10.894], [2.361, 8.26, 5.649], [4.038, 7.412, 14.154], [8.489, 9.94, 4.926], [9.757, 1.117, 6.744]]}}, "run_times": ["melt and quench on a learned NEP in LAMMPS, and an anneal on PET-MAD-S 1.6, 6 runs (100 atoms): 821 to 854 s each on 4 vCPUs (AMD EPYC).", "r²SCAN+rVV10 relaxation in VASP, 6 runs (100 atoms): 375 to 1,421 s each on 16 vCPUs (AMD EPYC, Intel Xeon).", "r²SCAN response to a field in VASP, 4 runs (100 atoms): 1,414 to 5,012 s each on 16 vCPUs (AMD EPYC, Intel Xeon).", "r²SCAN+rVV10 force constants in VASP, 4 runs (100 atoms): 513 to 748 s each on 16 vCPUs (AMD EPYC, Intel Xeon).", "r²SCAN+rVV10 elastic constants in VASP, 6 runs (100 atoms): 1,101 to 2,002 s each on 16 vCPUs (AMD EPYC, Intel Xeon).", "HSE06 levels in VASP, 4 runs (100 atoms): 143 to 168 s each on 16 vCPUs (AMD EPYC).", "r²SCAN optical spectrum in VASP, 4 runs (100 atoms): 485 to 757 s each on 16 vCPUs (AMD EPYC, Intel Xeon)."]}